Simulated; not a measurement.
{"formula": "La4Bi2TeSe", "space_group": "P2/m", "property": "electric field gradients and quadrupole couplings", "method": {"name": "r²SCAN+rVV10", "program": "dft", "known_error": "In our tests on 74 crystals, 83 quadrupole couplings of various elements lay typically 10% from the measured ones, and within 25% four times in five, though small ones can be far off."}, "notes": ["The gradients are for atoms at rest. Vzz is the tensor's principal value of largest size. A coupling is the size of eQVzz/h, for the isotope's tabulated quadrupole moment Q (Stone, IAEA, INDC(NDS)-0833, 2021, and for Bi arXiv:2503.19488). A site's number counts its element's sites in the structure's order. The gradients are calculated with harder PAW data than usual, which can change the gradients at elements other than Bi by about a tenth.", "Spin–orbit coupling is left out, which can move the gradients at and beside Bi and Te. In our tests it moved some heavy elements' by next to nothing, and Bi's in Bi₂Se₃ by over half."], "caution": "Some of these results are doubtful; see the notes after them.", "structure": {"cell": {"a": 7.861, "b": 4.578, "c": 7.936, "beta": 109.59}, "sites": [["La", "2m", 0.2552, 0, 0.7437], ["La", "2n", 0.2601, 0.5, 0.2608], ["Bi", "1a", 0, 0, 0], ["Bi", "1f", 0, 0.5, 0.5], ["Te", "1e", 0.5, 0.5, 0], ["Se", "1g", 0.5, 0, 0.5]], "relaxed_in": "r²SCAN+rVV10", "starting_structure": "a calculated one from the Alexandria database"}, "values": {"sites": {"La1": {"Vzz_1e21_V_per_m2": 1.63, "asymmetry": 0.34, "isotope": "139La", "quadrupole_coupling_size_MHz": 8.11, "highest_NQR_line_MHz": 1.72}, "La2": {"Vzz_1e21_V_per_m2": -1.8, "asymmetry": 0.37, "isotope": "139La", "quadrupole_coupling_size_MHz": 8.96, "highest_NQR_line_MHz": 1.89}, "Bi1": {"Vzz_1e21_V_per_m2": 3.45, "asymmetry": 0.09, "Vzz_axis": "at 57° to its shortest bond (to La)", "isotope": "209Bi", "quadrupole_coupling_size_MHz": 35.2, "highest_NQR_line_MHz": 5.86}, "Bi2": {"Vzz_1e21_V_per_m2": 3.37, "asymmetry": 0.05, "Vzz_axis": "at 52° to its shortest bond (to La)", "isotope": "209Bi", "quadrupole_coupling_size_MHz": 34.4, "highest_NQR_line_MHz": 5.73}, "Te": {"Vzz_1e21_V_per_m2": -3.37, "asymmetry": 0.34}, "Se": {"Vzz_1e21_V_per_m2": -1.77, "asymmetry": 0.54}}}, "ground_state": {"method": "r²SCAN+rVV10", "program": "dft", "energy_above_hull_meV_per_atom": 31, "magnetic_order": "none"}, "notes_on_the_results": {"notes": ["By Löwdin's projections, Bi1's p orbital along the axis of Vzz holds 1.29 electrons, and the two across it 1.28 each on average; Bi2's p orbital along the axis of Vzz holds 1.27 electrons, and the two across it 1.27 each on average. These counts move charge from anions to cations, so they compare only between sites with like neighbours, and to about 0.03 electron. In our tests an imbalance of under 0.2 electron followed the gradient poorly.", "At La1, La2, Te and Se, a coarser mesh of k-points may change the gradient by up to a quarter, or by 0.04 × 10²¹ V/m² where it is small."]}, "run_times": {"this_property": ["r²SCAN+rVV10 single point with electric field gradients, 2 runs (8 atoms, 800 eV cutoff): 84 s (686 k-points) and 2.8 min (1,458 k-points) on 16 vCPUs.", "r²SCAN+rVV10 single point (8 atoms, 336 k-points): 24 s on 16 vCPUs (AMD EPYC).", "Together these used 73 vCPU-minutes."]}}